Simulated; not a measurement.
{"reaction": "ZrEt4 + H2O → ZrEt3(OH) + C2H6", "what": "Exchange of Et in tetraethylzirconium with H2O, in the gas", "ligands": {"Et": "ethyl", "OH": "hydroxo"}, "about": "Each species is calculated as one uncharged molecule in vacuum, in its lowest form found, whatever its form in a real solid, liquid or vapour. Molecules are chosen to fill series, and some have never been made.", "series": ["Exchange of Et in MEt4 with H2O, in the gas", "Exchange of X in ZrX4 with H2O, in the gas", "Exchange of Et in ZrEt4 with a co-reactant, in the gas"], "method": {"program": "The DFT code, in Gaussian basis sets, with all electrons and scalar relativity (X2C).", "structures": "Shapes, conformers and spins were searched with the learned potential OrbMol-v2. The lowest few of each spin were then relaxed in PBE0-D3(BJ), which also gave the harmonic vibrations. That used x2c-TZVPPall on C and H, and the energies' basis on other atoms.", "energies": "Single points on those structures, each with a search for lower electronic states, in x2c-TZVPPall (quadruple zeta from K on) with added diffuse functions, and with no counterpoise correction. Open shells are unrestricted, and so is a singlet where that lowers it. Each species has the spin that is lowest in ωB97M-V, which is the main method. ωB97M(2) is a double hybrid.", "CCSD(T)": "On restricted Hartree–Fock orbitals, in x2c-TZVPPall, plus MP2's change on going to x2c-QZVPPall with added diffuse functions. Hf to Hg instead have cc-pwCVTZ-PP and cc-pwCVQZ-PP, with core potentials. The valence is correlated, with any shells just under it, and the rest is frozen. It isn't extrapolated to a complete basis.", "thermal_terms": "An ideal gas at 1 bar, of rigid rotors with PBE0-D3(BJ)'s unscaled harmonic vibrations. The entropy of modes under about 100 cm⁻¹ is damped by Grimme's formula. Only one conformer counts, so entropies and free energies of floppy molecules are rough. All the methods share these terms, and the spin–orbit shift.", "charges_and_bond_orders": "Intrinsic charges and spin populations come from the DFT code's own form of intrinsic atomic orbitals, and bond orders are Wiberg–Mayer indices in similar orbitals.", "spin_orbit_coupling": "Its shift is that of self-consistent two-component PBE0, in a triple-zeta basis with spin–orbit core potentials on heavy atoms. A light degenerate radical has its first-order lowering instead, and a free F, Cl or Br atom has its hydride's shift plus that lowering (an atom's from the DFT code's built-in PBE atom)."}, "check_against_measurements": "This reaction counts as unchecked, as the check had too few cases like it. On 30 measured exchange enthalpies (nearly all the mean, per ligand, of replacing all of a centre's halides, methyls or hydrides with HF or water), ωB97M-V is off by a mean of 5 kJ/mol (11%), and passes the marks that were set beforehand.", "check_of_the_search": "Of 139 random reactions that were searched again, with 2.5 times the effort and other random starts, 0 of 263 species and 2 of 32 saddles came out over 4 kJ/mol lower. The largest fall in a barrier was 41 kJ/mol (13%). The reaction enthalpies moved by a mean of 0.1 kJ/mol (0.04%). That leaves out 1 whose repeat hadn't ended.", "products_less_reactants": {"enthalpy_at_298_K_kJ_per_mol": {"ωB97M-V": -199.6, "PBE0-D3(BJ)": -187.4, "r²SCAN-D4": -196.2, "ωB97M(2)": -202.4, "CCSD(T)": -196.6}, "agreement": "The 5 values agree on its sign. They span 15 kJ/mol, or 7% of ωB97M-V's.", "its_parts_kJ_per_mol": {"ωB97M-V electronic energy": -203.4, "spin–orbit shift": 0.1, "PBE0-D3(BJ) zero-point energy": 7.8, "heating to 298 K": -4.0}, "PBE0-D3(BJ)_entropy_at_298_K_J_per_mol_K": -5, "ωB97M-V_Gibbs_energy_at_1_bar_kJ_per_mol": {"298 K": -198, "500 K": -199, "700 K": -201}, "D3(BJ)_dispersion's_part_of_PBE0's_value_kJ_per_mol": 7.7}, "barrier": {"path": "One step, in the reactant's spin, in which one molecule of the co-reactant binds to the centre, and passes a hydrogen to the leaving ligand's donor atom. No other mechanism was searched, and one may be faster. Any complex of the two reactants isn't calculated here. Where a Lewis acid meets a base such as NH3 or H2O, the barrier from their complex can be higher by 100 kJ/mol or more.", "search": "It's the lowest found in 40 tries with the learned potential OrbMol-v2, refined in PBE0-D3(BJ). Only the potential's own saddle, which lies close by, was followed downhill to both sides.", "check_against_measurements": "This kind of step is unchecked, as the check had no such case. A check on 9 measured activation energies (of β-hydride elimination from alkyls of B, Al and Ga, and of the decay of SiH4, Si2H6 and GeH4) missed its marks, as only 5 gave a saddle in PBE0. With ωB97M-V added for such saddles, 9 of the same cases give one, and ωB97M-V is off by a mean of 10 kJ/mol (6.3%), and most on Si2H6, whose saddle lies under its products. Its changes between like molecules are 83% off, and too few are clear for a verdict.", "notes": ["The saddle lies below the separate reactants, which first bind to each other."], "from_the_separate_reactants_to_the_saddle_without_tunnelling": {"enthalpy_at_298_K_kJ_per_mol": {"ωB97M-V": -26.2, "PBE0-D3(BJ)": -27.2, "r²SCAN-D4": -33.4, "ωB97M(2)": -25.2, "CCSD(T)": -23.9}, "agreement": "The 5 values agree on its sign. They span 10 kJ/mol, or 36% of ωB97M-V's.", "its_parts_kJ_per_mol": {"ωB97M-V electronic energy": -21.9, "spin–orbit shift": 0.1, "PBE0-D3(BJ) zero-point energy": 3.4, "heating to 298 K": -7.7}, "PBE0-D3(BJ)_entropy_at_298_K_J_per_mol_K": -182, "ωB97M-V_Gibbs_energy_at_1_bar_kJ_per_mol": {"298 K": 28, "500 K": 63, "700 K": 97}, "D3(BJ)_dispersion's_part_of_PBE0's_value_kJ_per_mol": -12.6}, "saddle_in_PBE0-D3(BJ)": {"imaginary_wavenumber_cm⁻¹": 849, "breaking": [{"bond": "O–H", "length_Å": 1.132, "order": 0.48}, {"bond": "Zr–C", "length_Å": 2.416, "order": 0.47}], "forming": [{"bond": "C–H", "length_Å": 1.524, "order": 0.3}, {"bond": "Zr–O", "length_Å": 2.218, "order": 0.44}], "moving_hydrogen's_intrinsic_charge_e": 0.33, "centre's_intrinsic_charge_e": 1.47, "atoms_Å": "Zr 0.000 0.000 0.000; C -3.110 -0.547 0.476; C -2.102 0.599 0.422; H -3.201 -1.054 -0.489; H -2.821 -1.309 1.205; H -4.116 -0.213 0.752; H -2.054 1.108 1.397; H -2.424 1.365 -0.296; C 0.513 -0.860 3.025; C 1.092 0.053 1.948; H 0.930 -0.664 4.019; H -0.573 -0.747 3.119; H 0.701 -1.912 2.799; H 2.164 -0.139 1.813; H 1.013 1.105 2.267; C -0.748 -0.003 -2.846; C 0.684 0.016 -2.317; H -1.126 1.007 -3.019; H -0.849 -0.560 -3.781; H -1.460 -0.481 -2.153; H 1.111 -0.992 -2.305; H 1.316 0.586 -3.008; C 1.493 -2.917 -0.068; C 0.140 -2.223 -0.081; H 1.419 -4.010 -0.082; H 2.098 -2.632 -0.934; H 2.068 -2.647 0.822; H -0.456 -2.528 0.795; H -0.450 -2.541 -0.955; O 1.249 1.774 -0.464; H 1.194 1.094 -1.367; H 2.134 1.863 -0.108"}}, "rates": {"method": "Transition-state theory for this one path, with no tunnelling or recrossing, for a free precursor molecule in 100 Pa of the co-reactant. It's capped where the step or its reverse would outrun the collisions of hard spheres 5 Å across. Where the two bind by over about 90 kJ/mol, most of the precursor can be held as their complex, and reacts more slowly than this. It's the forward rate alone, in the high-pressure limit, so a small molecule at a reactor's pressure can be far slower, and a surface far faster. The rates aren't checked against measurements, and an error of 10 kJ/mol changes one 8-fold at 300 °C. The methods share their entropies, whose error can be tenfold too, and isn't in the spread.", "200 °C": {"log10_of_the_rate_per_s": {"ωB97M-V": 3.5, "PBE0-D3(BJ)": 3.6, "r²SCAN-D4": 4.3, "ωB97M(2)": 3.4, "CCSD(T)": 3.3}, "spread_across_methods_in_powers_of_ten": 1.1, "in_ωB97M-V": {"set_by": "the saddle", "ΔH_kJ_per_mol": -27, "log10_of_the_prefactor_of_exp(−ΔH/RT)_per_s": 0.6}}, "300 °C": {"log10_of_the_rate_per_s": {"ωB97M-V": 3.2, "PBE0-D3(BJ)": 3.3, "r²SCAN-D4": 3.8, "ωB97M(2)": 3.1, "CCSD(T)": 3.0}, "spread_across_methods_in_powers_of_ten": 0.9, "in_ωB97M-V": {"set_by": "the saddle", "ΔH_kJ_per_mol": -26, "log10_of_the_prefactor_of_exp(−ΔH/RT)_per_s": 0.8}}, "400 °C": {"log10_of_the_rate_per_s": {"ωB97M-V": 3.0, "PBE0-D3(BJ)": 3.0, "r²SCAN-D4": 3.5, "ωB97M(2)": 2.9, "CCSD(T)": 2.8}, "spread_across_methods_in_powers_of_ten": 0.7, "in_ωB97M-V": {"set_by": "the saddle", "ΔH_kJ_per_mol": -26, "log10_of_the_prefactor_of_exp(−ΔH/RT)_per_s": 1.0}}}, "species": [{"species": "ZrEt4", "name": "tetraethylzirconium", "formula": "C8H20Zr", "spin": "singlet", "starts_relaxed": {"by the learned potential": 32, "by DFT, until clearly higher": 3}, "in_PBE0-D3(BJ)": {"bonds_to_the_centre": [{"ligand": "Et", "count": 4, "distances_Å": {"Zr–C": 2.226}, "bond_order": 0.85, "relaxed_force_constant_N_per_m": 173, "ligand's_intrinsic_charge_e": -0.37}], "angles_degrees": {"C–Zr–C": [107, 110, 111]}, "centre's_charge_e": {"intrinsic": 1.46, "Bader": 2.18}, "dipole_moment_D": 0.13, "highest_filled_level_eV": -6.7, "orbital_gap_eV": 5.97, "zero_point_energy_kJ_per_mol": 660.4, "entropy_at_298_K_J_per_mol_K": 563, "strongest_harmonic_infrared_bands_[cm⁻¹,km/mol]": [[517, 74], [3014, 88], [3019, 99], [3072, 141], [3092, 122]], "atoms_Å": "Zr 0.000 0.000 0.000; C -2.932 0.388 1.115; C -2.007 0.963 0.045; H -3.157 -0.667 0.933; H -2.485 0.448 2.113; H -3.892 0.910 1.174; H -1.836 2.035 0.226; H -2.469 0.894 -0.949; C 0.646 1.942 2.470; C 1.296 0.909 1.552; H 1.312 2.277 3.271; H 0.340 2.834 1.917; H -0.253 1.549 2.954; H 1.650 0.045 2.138; H 2.192 1.325 1.071; C -0.077 0.450 -3.135; C 0.921 0.163 -2.014; H -0.560 1.422 -3.009; H 0.387 0.453 -4.127; H -0.877 -0.297 -3.167; H 1.425 -0.800 -2.189; H 1.719 0.918 -1.999; C -1.174 -2.732 -0.696; C -0.290 -2.166 0.416; H -1.453 -3.778 -0.529; H -2.114 -2.178 -0.797; H -0.676 -2.692 -1.669; H 0.658 -2.713 0.477; H -0.777 -2.279 1.394"}}, {"species": "H2O", "name": "water", "formula": "H2O", "smiles": "O", "spin": "singlet"}, {"species": "ZrEt3(OH)", "name": "triethyl(hydroxo)zirconium", "formula": "C6H16OZr", "spin": "singlet", "starts_relaxed": {"by the learned potential": 32, "by DFT, until clearly higher": 3}, "in_PBE0-D3(BJ)": {"bonds_to_the_centre": [{"ligand": "Et", "count": 1, "distances_Å": {"Zr–C": 2.229}, "bond_order": 0.84, "relaxed_force_constant_N_per_m": 167, "ligand's_intrinsic_charge_e": -0.38}, {"ligand": "Et", "count": 1, "distances_Å": {"Zr–C": 2.214}, "bond_order": 0.83, "relaxed_force_constant_N_per_m": 190, "ligand's_intrinsic_charge_e": -0.34}, {"ligand": "Et", "count": 1, "distances_Å": {"Zr–C": 2.24}, "bond_order": 0.83, "relaxed_force_constant_N_per_m": 168, "ligand's_intrinsic_charge_e": -0.39}, {"ligand": "OH", "count": 1, "distances_Å": {"Zr–O": 1.913}, "bond_order": 1.09, "relaxed_force_constant_N_per_m": 391, "ligand's_intrinsic_charge_e": -0.36}], "angles_degrees": {"C–Zr–C": [109, 110], "C–Zr–O": [108, 113]}, "centre's_charge_e": {"intrinsic": 1.47, "Bader": 2.3}, "dipole_moment_D": 0.62, "highest_filled_level_eV": -6.54, "orbital_gap_eV": 5.99, "zero_point_energy_kJ_per_mol": 528.7, "entropy_at_298_K_J_per_mol_K": 519, "strongest_harmonic_infrared_bands_[cm⁻¹,km/mol]": [[238, 95], [530, 78], [700, 181], [3017, 134], [4022, 231]], "atoms_Å": "Zr 0.000 0.000 0.000; C 1.219 -0.198 3.007; C 0.262 -0.876 2.033; H 0.902 0.824 3.229; H 2.230 -0.131 2.595; H 1.302 -0.726 3.963; H -0.746 -0.951 2.471; H 0.575 -1.918 1.852; C -2.044 -1.801 -0.398; C -2.104 -0.290 -0.625; H -2.466 -2.088 0.566; H -2.543 -2.386 -1.174; H -1.008 -2.210 -0.394; H -2.229 -0.046 -1.684; H -2.914 0.182 -0.069; C 0.738 -1.181 -2.865; C 1.336 -1.042 -1.466; H 0.508 -0.205 -3.304; H 1.409 -1.689 -3.566; H -0.196 -1.751 -2.857; H 1.579 -2.033 -1.054; H 2.288 -0.498 -1.513; O 0.518 1.840 0.065; H 0.800 2.748 0.067"}}, {"species": "C2H6", "name": "ethane", "formula": "C2H6", "smiles": "CC", "spin": "singlet"}], "run_times": ["search over shapes, conformers and spins, with the learned potential OrbMol-v2, 4 runs (3 to 29 atoms): 12 to 214 s each on 4 vCPUs (AMD EPYC, Intel Xeon).", "PBE0-D3(BJ) relaxations and vibrations, in the DFT code (29 atoms): 427 s on 16 vCPUs (AMD EPYC).", "single points in four functionals, with PBE0's charges and bond orders, in the DFT code, 2 runs (29 to 32 atoms): 146 to 202 s each on 16 vCPUs (AMD EPYC).", "PBE0-D3(BJ) relaxations and vibrations, in the DFT code, 2 runs (3 to 8 atoms): 7 to 12 s each on 4 vCPUs (AMD EPYC).", "single points in four functionals, with PBE0's charges and bond orders, in the DFT code, 2 runs (3 to 8 atoms): 13 to 19 s each on 4 vCPUs (AMD EPYC).", "PBE0-D3(BJ) relaxations and vibrations, in the DFT code (24 atoms): 530 s on 8 vCPUs (AMD EPYC).", "single points in four functionals, with PBE0's charges and bond orders, in the DFT code (24 atoms): 177 s on 8 vCPUs (AMD EPYC).", "PBE0 single points without and with spin–orbit coupling, in the DFT code, 3 runs (24 to 32 atoms): 22 to 24 s each on 8 vCPUs (AMD EPYC).", "CCSD(T) in a triple-zeta basis, and MP2 in a quadruple-zeta one, in the DFT code (29 atoms): 37 s on one H100.", "PBE0 single points without and with spin–orbit coupling, in the DFT code, 2 runs (3 to 8 atoms): 3 to 5 s each on 4 vCPUs (AMD EPYC).", "CCSD(T) in a triple-zeta basis, and MP2 in a quadruple-zeta one, in the DFT code, 2 runs (3 to 8 atoms): 3 to 8 s each on 4 vCPUs (AMD EPYC).", "CCSD(T) in a triple-zeta basis, and MP2 in a quadruple-zeta one, in the DFT code (24 atoms): 528 s on 32 vCPUs (AMD EPYC).", "search for the saddle point, with the learned potential OrbMol-v2 (32 atoms): 1,483 s on 4 vCPUs (AMD EPYC).", "PBE0-D3(BJ) saddle search and vibrations, in the DFT code (32 atoms): 213 s on 16 vCPUs (AMD EPYC).", "CCSD(T) in a triple-zeta basis, and MP2 in a quadruple-zeta one, in the DFT code (32 atoms): 55 s on one H200."]}